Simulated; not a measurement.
{"formula": "MgAu10", "space_group": "C2/m", "property": "optical response and colour of a metal", "method": {"name": "r²SCAN", "program": "dft", "known_error": "In our tests on 21 metals, its reflectance near 633 nm missed the measured one by 4 percentage points in the median, but by 19 to 28 in copper, TiN and AuAl₂, and in an earlier test by 38 in VN."}, "notes": ["The spectrum is that of independent particles, without local fields or spin–orbit coupling. The free electrons' damping isn't calculated, but taken as 0.1 eV. The transitions between bands are smeared by 0.1 eV, and their lifetimes, which would smooth peaks and dips, are left out.", "A reflectance is a flat surface's at normal incidence, and the colour is that of its mirror reflection in daylight. They and ε are means over polarisations. The film is free-standing and has that mean ε, and the sunlight is AM1.5G. The sphere is far smaller than the wavelength, and a value for a range is a mean over photon energy. The dip is the lowest clear local minimum from 390 to 750 nm, and its place is only rough.", "r²SCAN puts the filled d bands of Au too high, so any transitions from them begin too low, in a true metal by some tenths of an eV.", "The lowest plasmon is taken as the first energy at which ε₁ rises through zero with an ε₂ under 2, or under 5 if that zero is sharp."], "structure": {"cell": {"a": 14.884, "b": 4.087, "c": 6.533, "beta": 105.04}, "sites": [["Mg", "2a", 0, 0, 0], ["Au", "4i", 0.0891, 0, 0.4439], ["Au", "4i", 0.1812, 0, 0.9116], ["Au", "4i", 0.2752, 0, 0.3683], ["Au", "4i", 0.3664, 0, 0.8239], ["Au", "4i", 0.454, 0, 0.2699]], "relaxed_in": "r²SCAN", "starting_structure": "a guess, made by putting other elements into another crystal's structure, and relaxing or resizing it with learned potentials"}, "values": {"unscreened_plasma_energy_of_free_electrons_eV": 7.09, "least_unscreened_plasma_energy_over_polarisations_eV": 6.87, "polarisation_of_plasmon_and_onset": "none, as they are those of the mean ε", "lowest_plasmon_eV": null, "interband_onset_eV": null, "reflectance_percent": {"450 nm": 42, "550 nm": 68, "633 nm": 88, "650 nm": 89}, "permittivity_at_633_nm": {"ε1": -13, "ε2": 3.6}, "dip_in_reflectance": {"wavelength_nm": 440, "reflectance_percent": 42}, "interband_ε2": {"0.5 eV": 138, "0.75 eV": 56, "1 eV": 22, "1.25 eV": 11, "1.5 eV": 6.0, "2 eV": 2.8, "3 eV": 8.6, "5 eV": 4.4}, "plasmonic_quality_−ε1/ε2_at_633_nm": 3.8, "colour_CIELAB": {"L*": 86, "a*": 9, "b*": 26, "C*": 27}, "sunlight_absorbed_by_an_opaque_piece_percent": 21, "daylight_through_a_10_nm_film_percent": 56, "width_of_hyperbolic_range_eV": 0.0, "absorption_of_a_small_sphere_in_water_um2_per_um3": {"400 to 700 nm": 30, "700 to 1350 nm": 1.2}, "mean_interband_ε2_from_800_to_2500_nm": 37}, "ground_state": {"method": "r²SCAN", "program": "dft", "energy_above_hull_meV_per_atom": 0, "magnetic_order": "none"}, "notes_on_the_results": {"notes": ["The free electrons' plasma energy is 7.09 eV (7.3 at 32° from a, 7.1 along b and 6.9 at 47° from c). The mean ε₁ first rises through zero at 5.20 eV, but with an ε₂ of 4.4 that is too damped to count as a plasmon. With such a loss a zero counts only if its width is under a fifth of its energy, and this one's width is more than that energy. The mean ε has no plasmon up to 22 eV.", "Up to 8 eV, the mean ε₂ of the transitions between bands has a local peak of 8.8 at 3.2 eV. It is already over 1 at 0.3 eV, the lowest energy that is looked at, so no onset is given.", "Between 0.5 and 5 eV, a small sphere of it in water absorbs with its most prominent peak at 2.35 eV, where its cross-section for each volume is 51 μm² per μm³ and ε is −4.1 + 4.5i for the polarisation that absorbs most. By 5 eV that cross-section has risen further, to 79. The sphere's plasmon needs ε₁ near −3.5 and a small ε₂.", "From 5.18 eV to 5.29 eV, ε₁ is negative for one polarisation and positive for another. But to count as hyperbolic it has to be larger in size than ε₂ in both, and no such range is 0.05 eV wide. Within that stretch it comes nearest at 5.22 eV, where ε is −0.06 + 4.5i at 33° from c and 0.08 + 4.3i along b."]}, "run_times": {"this_property": ["r²SCAN single point with independent-particle optics (11 atoms, 336 k-points, 159 bands, k·p interpolation between the k-points): 66 s on 16 vCPUs (AMD EPYC)."]}}